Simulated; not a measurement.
{"formula": "Na2Ga2GeO6", "space_group": "C2/m", "property": "point defect", "of": {"defect": "interstitial H"}, "method": {"name": "HSE06 supercell at one k-point, with the atoms held where r²SCAN left them after a search in PBEsol, and corrected for its size", "program": "VASP 6.6.1, with our DFT code for the band gap and the permittivities, and pydefect 0.10.1 for the correction"}, "notes": ["Charges from +1 to −1 were calculated, in a supercell of 88 atoms whose images lie 10.1 Å apart. There, at one mean-value k-point, away from Γ, VASP relaxed eleven defect structures with PBEsol, and then, with r²SCAN, the best at each charge that the defect held. A relaxation stops, often at its first step in the second functional, once it is predicted to gain under 4 meV more in the first or 8 meV in the second, and that gain is counted. One that runs out of steps may have up to 50 meV left. The size correction (after Kumagai and Oba) uses a static permittivity of 5.2 to 11.1 by axis.", "Only its likeliest places were calculated, so a lower one may have been missed. Only the nearest neighbours are listed, so longer bonds may be left out.", "The remaining notes are on the crystal's structure and ground state.", "The gap in r²SCAN is typically 20 to 30% too narrow, by our tests."], "caution": "Some of these results are doubtful; see the notes after them.", "structure": {"cell": {"a": 5.074, "b": 8.725, "c": 5.719, "beta": 107.57}, "sites": [["Na", "4g", 0, 0.1696, 0], ["Ga", "4h", 0, 0.3344, 0.5], ["Ge", "2c", 0, 0, 0.5], ["O", "4i", 0.254, 0, 0.3145], ["O", "8j", 0.222, 0.1626, 0.6887]], "relaxed_in": "r²SCAN", "starting_structure": "a calculated one from the Alexandria database"}, "values": {"host_band_gap_eV": 5.15, "stable_charges": null, "transition_levels": [{"charges": "+1/-1", "above_valence_band_eV": null, "below_conduction_band_eV": null}]}, "ground_state": {"method": "r²SCAN", "program": "our DFT code", "energy_above_hull_meV_per_atom": 12, "magnetic_order": "none"}, "notes_on_the_results": {"notes": ["VASP then ran HSE06 on three of the defect's structures and on the perfect cell, with the atoms held. Those are the states that were stable in r²SCAN or might become so, and the hybrid hasn't tested any other charge. The valence-band top is the perfect cell's highest level, moved by r²SCAN's step from its k-point to the true top, and the gap of 5.2 eV is HSE06's by our DFT code.", "As the Fermi level rises through the gap, the defect's charge seems to go from +1 to −1. (+1/−1) isn't settled: at a charge of 0, the study in r²SCAN, with self-interaction taken out, traps its electron, and the hybrid binds it less than that study does, and by under 0.6 eV if at all, on a structure from that study. Whatever that state's energy, the charges +1 and −1 cross 4.98 eV above the valence-band top and 0.17 eV below the conduction-band bottom, so the donor level is at least that deep. The charge of −1 may not be stable at all, since the state at a charge of 0 may lie lower.", "Counting from the valence-band top, the study from r²SCAN's energies, in the same gap, has (+1/0) at 4.64 eV. That study's energy at a charge of 0 isn't plain r²SCAN's, whose self-interaction tends to spread a carrier. The trapped electron's energy is taken from its orbital, as calculated in the same structure without that carrier. Not all of that study's levels are settled.", "At a charge of +1, it has 1 O at 0.98 Å. At a charge of −1, it has 1 Ga at 1.61 Å and 2 Na at 2.01 Å.", "With self-interaction taken out, the study in r²SCAN traps an electron 0.51 eV from the conduction-band bottom, at a charge of 0. Methods can differ by half an eV or more on such a carrier, even on one structure.", "These further numbers aren't settled. A state at a charge of 0 isn't counted, since a carrier is bound less than in r²SCAN with its self-interaction taken out. If it is counted, then by HSE06's own states, at +1, 0 and −1, (+1/0) lies 0.31 eV inside the conduction band.", "No starting structure put a second electron into the first one's distortion, so a state with two may lie lower than any here, which would deepen its level or add one.", "HSE06 often makes so wide a gap too narrow, by a few tenths of an eV or, in the widest, by over 2 eV, so levels may lie further from one edge or both than is given, and one just inside the true gap may be missed."], "on_the_method": {"known_error": "This sort of defect wasn't checked systematically, but donors' levels deeper than 0.1 eV were 0.3 eV from measured ones on average, and anion vacancies' 0.5 eV."}}, "run_times": {"this_property": ["Our DFT code, r²SCAN single point (11 atoms, 84 k-points): 10 s on 4 vCPUs (Intel Xeon).", "Our DFT code, HSE06 single point with band energies (11 atoms, 45 k-points, bands at 3 k-points): 18 s on 16 vCPUs (AMD EPYC).", "Our DFT code, r²SCAN single point with band energies (11 atoms, 180 k-points, bands at 4 k-points): 20 s on 4 vCPUs (Intel Xeon).", "Our DFT code, r²SCAN DFPT Γ-point phonons, permittivity and Born charges with their ground state (11 atoms, 84 k-points, further k-points of its own for the field's response): 32 s on 16 vCPUs (Intel Xeon).", "pydefect, finite-size charge corrections, 17 runs: 2 to 4 s each on 4 vCPUs, summing to 41 s.", "Its runs, timed or not, include those on the perfect crystal, and the semilocal search for the defect's structures."]}}